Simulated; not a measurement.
{"formula": "Y5Ir2In", "space_group": "I4/mcm", "property": "relaxed structure and formation energy", "method": {"name": "r²SCAN", "program": "dft", "known_error": "On alloys and other crystals with few anions or none in our tests, it missed measured formation enthalpies by 0.05 eV per atom and volumes by 1.5% on average. Its competing phases and elements may have used any of our builds. Put on one zero, their energies agreed within 0.13 meV per atom in nine of ten, but about one magnetic run in fifty ended in another state."}, "notes": ["A learned potential took the relaxation's first steps, and DFT finished it. No distortion of lower symmetry was looked for, except any that an order of spins or orbitals brings, so the crystal may be unstable against one.", "The values with spin–orbit coupling rest on a further run, with no atom moved and the spins started along c. All the others leave it out.", "The hull is built from a list of measured and predicted phases of these elements, in the same method. Most of those were relaxed by a learned potential and then loosely by DFT, which in a few left the potential's cell as it was.", "In our tests the cohesive energies of 22 transition metals missed by 0.4 eV per atom on average, and a compound carries its elements' errors in proportion.", "The states at the Fermi level are averaged over about 0.1 eV.", "A label such as Y1 counts that element's sites, in the structure's order.", "The formation energy is relative to hcp Y (ferromagnetic in r²SCAN, unlike the real metal; the moments lower that metal by about 40 meV per Y atom), fcc Ir and tetragonal In.", "Our list of phases has no other structure of this formula, so none was compared."], "caution": "Some of these results are doubtful; see the notes after them.", "structure": {"cell": {"a": 7.781, "c": 13.573}, "sites": [["Y", "4c", 0, 0, 0], ["Y", "16l", 0.1586, 0.6586, 0.1332], ["Ir", "8h", 0.3589, 0.8589, 0], ["In", "4a", 0, 0, 0.25]], "relaxed_in": "r²SCAN", "before_relaxation": {"source": "a calculated one from the Alexandria database", "space_group": "I4/mcm", "cell": {"a": 7.8, "c": 13.624}, "sites": [["Y", "4c", 0, 0, 0], ["Y", "16l", 0.1602, 0.6602, 0.1334], ["Ir", "8h", 0.361, 0.861, 0], ["In", "4a", 0, 0, 0.25]]}}, "values": {"formation_energy_eV_per_atom": -0.738, "energy_above_hull_meV_per_atom": 9, "cohesive_energy_eV_per_atom": 5.39, "band_gap_eV": 0.0, "states_at_fermi_level_per_eV_per_atom": 0.89, "unenhanced_sommerfeld_coefficient_mJ_per_K2_per_mol_of_atoms": 2.09, "density_g_per_cm3": 7.63, "volume_Å3_per_atom": 25.68, "magnetic_order": "ferromagnetic", "kind_of_order_is_decided_in_this_method": false, "net_moment_μB_per_formula_unit": 0.48, "formation_energy_with_spin_orbit_eV_per_atom": -0.734, "band_gap_with_spin_orbit_eV": 0.0, "states_at_fermi_level_with_spin_orbit_per_eV_per_atom": 0.85, "dimensions_of_bonding": 3, "is_polar": false, "nearest_neighbours_Å": {"Y–Ir": 2.85, "Y–In": 3.33}, "neighbours": {"Y1": "4 Ir at 3.00 Å, 2 In at 3.39 Å and 8 Y at 3.44 Å", "Y2": "3 Ir (1 at 2.85 and 2 at 2.95 Å), 2 In at 3.33 Å and 4 Y (2 at 3.44, 1 at 3.49 and 1 at 3.62 Å)", "Ir": "8 Y (2 at 2.85, 4 at 2.95 and 2 at 3.00 Å) and 1 Ir at 3.10 Å", "In": "10 Y (8 at 3.33 and 2 at 3.39 Å)"}, "lowest_mixture_of_other_formulas": [{"formula": "Y5Ir3", "space_group": "P4/ncc", "share_of_atoms": 0.5, "formation_energy_eV_per_atom": -0.832, "structure_is_from": "the Materials Project"}, {"formula": "Y5IrIn2", "space_group": "Pnma", "share_of_atoms": 0.5, "formation_energy_eV_per_atom": -0.662, "structure_is_by_analogy": true}], "energy_above_that_mixture_meV_per_atom": 9}, "notes_on_the_results": {"notes": ["The relaxed crystal is itself among the listed phases, one from Alexandria.", "The magnetic order is undecided, since the lowest states are too close to rank with confidence. DFT often gives a metal weak moments that the real one lacks, so this one's may not be real."]}, "run_times": {"relaxation_and_ground_state": ["The learned potential PET-MAD, first guess at the structure, which DFT may not use (16 atoms): 11 s on 4 vCPUs (AMD EPYC).", "r²SCAN single point, 6 runs (16 atoms): from 31 s (75 k-points, light settings) to 75 s (75 k-points, spin-polarised, light settings) on 4 vCPUs (AMD EPYC), summing to 5.5 min.", "r²SCAN single point, 5 runs (16 atoms): from 10 s (245 k-points) to 71 s (75 k-points, spin-polarised, light settings) on 16 vCPUs (AMD EPYC), summing to 2.9 min.", "r²SCAN relaxation, 2 runs (16 atoms, 5×5×5 k-mesh, spin-polarised, 5 steps): 30 to 31 s each on 16 vCPUs (AMD EPYC).", "r²SCAN single point with band energies (16 atoms, 245 k-points, bands at 70 k-points, spin-polarised): 47 s on 16 vCPUs (AMD EPYC).", "r²SCAN single point with density of states (16 atoms, 75 k-points, 600-point k-mesh for the density of states, spin-polarised): 33 s on 16 vCPUs (AMD EPYC).", "r²SCAN+SOC single point with density of states (16 atoms, 75 k-points, 600-point k-mesh for the density of states): 95 s on 16 vCPUs (AMD EPYC).", "Together these used 2.2 vCPU-hours."]}}